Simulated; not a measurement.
{"step": "CHCCHC* → 2 CHC*", "face": "Rh(100)", "about": "Part of a network of reactions for the thermal atomic layer deposition of Rh on itself. The slab was cut from the crystal at rev-vdW-DF2's lattice (a = 3.811 Å), and is 7.6 Å thick, with its lowest 60% of atoms held. In rev-vdW-DF2 its surface energy is 14% above that of the lowest face that was tried, (111). In rev-vdW-DF2's tests of this slab with Cl, CO and an adatom, a finer k-mesh than the energies' moved an energy of adsorption by up to 0.01 eV (0.6%), a wider cell (where the site was the same) by 0.007 eV (0.4%), and more held layers by 0.02 eV (1.1%), where the percentages are of those energies' mean size.", "method": "Plane-wave PAW DFT in our DFT code. rev-vdW-DF2 made the structures and vibrations, from starts that learned potentials proposed, and r²SCAN+rVV10, optB88-vdW and RPBE are single points on those structures. optB88-vdW is close kin to rev-vdW-DF2, so their agreement shows little, and RPBE has no dispersion, so it binds large fragments too weakly. A star marks what is adsorbed. Each fragment is alone in its cell on a clean face, where a film that grows is crowded and rough. Energies are electronic, with no zero-point energy unless they say so. The slab is Rh80, with its lowest 48 atoms held, in a cell of 1.16 nm² by 22.5 Å, with a dipole correction. Its k-mesh is 2×2 shifted for structures and 3×3 for energies, which are extrapolated from a Gaussian smearing of 0.2 eV. Each energy had a search for lower electronic states. rev-vdW-DF2's also tested for a magnet, and the other methods have spin only where it found one. Wavenumbers are with the slab held still, so by the reduced mass the stretch of a bond to one of its atoms is too low, by up to about half where that atom is much the lighter. Reactants and products are each at their lowest found, and apart, from runs that aren't among those timed here. Atoms count as bonded within 1.22 times the sum of their covalent radii plus 0.1 Å, and hollows of different stacking aren't told apart.", "search": "The learned potential PET-MAD began 18 scans and 40 guesses with the bonds half made, and refined the lowest, which it also tried at 24 other places. Another learned potential climbed from 32 copies of the lowest tops. DFT tried 1 of the lowest paths, and a lower one may exist. Moves between sites and conformers are taken to be faster than the step. One calculator jumped between all these structures, which is the likely cause of any warning on its trajectory's energy.", "known_errors": ["Against 15 barriers of small molecules on Ru, Rh, Ir and NiAl, derived from measurements (three are those of functionals that match molecular beams, one of them RPBE), the mean absolute error was 0.41 eV (46% of the mean size) in rev-vdW-DF2, 0.50 (55%) in r²SCAN+rVV10, 0.35 (39%) in optB88-vdW and 0.16 (18%) in RPBE. On average rev-vdW-DF2 put the 7 from the gas 0.56 eV (77%) too low, the 5 splittings on the surface 0.29 eV (31%) too low and the 3 recombinations 0.28 eV (22%) too high. In rev-vdW-DF2, 29 differences between them of over 0.2 eV (0.87 on average) were 58% off, and 86% had the right sign. So rev-vdW-DF2 missed our pass mark (0.2 eV and 25%, with differences under 50% off and 85% right in sign). RPBE met it. Trends between faces are barely tested. No measured case had a halogen, a precursor or a large ligand, or was on Mo or a silicide.", "A random 162 steps were searched again on PET-MAD alone, about three times as hard and from another seed. In rev-vdW-DF2 its top was over 0.1 eV lower (about 14% of a typical barrier) in 24, and that much higher in 11. Only 10 of the lower ones were converged saddles that lead to the products, and those were at most 0.5 eV lower.", "As a test of the program alone, VASP made r²SCAN+rVV10 single points on the same structures for 1099 steps of smaller fragments without spin. Its barriers differed from our DFT code's by a mean 0.004 eV (0.6% of their mean size), and by at most 0.03."], "outcome": "The top is a saddle that was converged on DFT's forces, with a negative curvature along its mode. DFT relaxations from its two sides gave the structures before and after it. Those could stop at 0.05 eV/Å, so either may be a shelf and no true minimum.", "top_above_the_reactants_eV": {"rev-vdW-DF2": 0.94, "r²SCAN+rVV10": 0.91, "optB88-vdW": 0.99, "RPBE": 0.96, "range": "0.08 eV, 8% of their mean size (0.08 eV without RPBE)"}, "reaction_energy_eV": {"rev-vdW-DF2": -0.22, "r²SCAN+rVV10": -0.35, "optB88-vdW": -0.22, "RPBE": -0.23, "range": "0.13 eV, 51% of their mean size (0.13 eV without RPBE)", "signs": "agree"}, "rates": {"about": "By transition-state theory, at kT/h over the highest in free energy of the top and the two sides, with no tunnelling, diffusion or count of equivalent paths. Where two fragments meet, a constant is per site, and is to be multiplied by both coverages. The adsorbate's atoms vibrate harmonically on a rigid slab, with imaginary modes and those under 50 cm⁻¹ raised to that, which understates the entropy of what is loosely bound.", "°C": [200, 300, 400], "forward": {"rev-vdW-DF2_zero_point_change_to_the_top_eV": -0.08, "rev-vdW-DF2_prefactor_over_the_top_at_300_°C_per_s": "1.6e+13", "log10_rate_constant_per_s": {"rev-vdW-DF2": [4.0, 5.7, 6.9], "r²SCAN+rVV10": [4.3, 5.9, 7.1], "optB88-vdW": [3.4, 5.2, 6.5], "RPBE": [3.8, 5.5, 6.7], "range": [0.9, 0.7, 0.6], "range_without_RPBE": [0.9, 0.7, 0.6]}}, "backward": {"rev-vdW-DF2_zero_point_change_to_the_top_eV": 0.0, "rev-vdW-DF2_prefactor_over_the_top_at_300_°C_per_s": "4.3e+12", "log10_rate_constant_per_s": {"rev-vdW-DF2": [0.3, 2.4, 4.0], "r²SCAN+rVV10": [-0.8, 1.6, 3.2], "optB88-vdW": [-0.2, 2.0, 3.6], "RPBE": [0.0, 2.2, 3.8], "range": [1.1, 0.8, 0.8], "range_without_RPBE": [1.1, 0.8, 0.8]}}}, "in_rev-vdW-DF2": {"apart": {"CHCCHC*": "C to 4 Rh; C to 1 Rh; C to 2 Rh (×2)", "CHC*": "C to 4 Rh; C to 2 Rh"}, "along_the_path": {"before": {"eV_against_the_top_on_the_structures_mesh": -0.9, "parting_C2–C4_Å": 1.43, "bonded": "C to 4 Rh; C to 1 Rh; C to 2 Rh (×2)"}, "top": {"eV_against_the_top_on_the_structures_mesh": 0.0, "parting_C2–C4_Å": 1.91, "bonded": "C to 4 Rh (×2); C to 2 Rh (×2)"}, "after": {"eV_against_the_top_on_the_structures_mesh": -0.15, "parting_C2–C4_Å": 2.33, "bonded": "C to 2 Rh (×3); C to 4 Rh"}}, "at_the_top": {"bonds_to_the_slab_Å": {"C1–Rh(s)": [1.99, 1.99, 2.31, 2.31], "C2–Rh(s)": [2.16, 2.16], "C4–Rh(s)": [2.05, 2.05, 2.22, 2.22], "C5–Rh(s)": [2.07, 2.07]}, "own_bonds_Å": {"C1–C2": 1.38, "C2–H3": 1.09, "C2–C4": 1.91, "C4–C5": 1.37, "C5–H6": 1.09}, "bader_charge_e": -0.78, "bader_charges_e": {"C1": -0.3, "C2": -0.2, "H3": 0.13, "C4": -0.3, "C5": -0.21, "H6": 0.11}, "work_function_eV": {"clean": 5.37, "with_it": 4.91}, "d_band_centre_of_the_bonded_atoms_when_clean_eV": -1.69, "largest_move_of_a_slab_atom_Å": 0.2, "wavenumbers_cm-1": "314i 209 250 326 358 376 384 410 444 464 657 668 839 958 1269 1316 3104 3114", "structure_Å": "C1 0.00 0.00 1.03; C2 -1.16 0.00 1.77; H3 -1.35 0.00 2.84; C4 -2.91 0.00 1.01; C5 -4.14 0.00 1.62; H6 -4.53 0.00 2.64; Rh(s) -1.64 -1.39 0.20; Rh(s) -1.64 1.39 0.20; Rh(s) 1.09 -1.37 0.07; Rh(s) 1.09 1.37 0.07; Rh(s) -4.40 -1.37 0.10; Rh(s) -4.40 1.37 0.09"}}, "run_times": ["a search for a fragment's poses with the learned potential PET-MAD (86 atoms): 425 s on 16 vCPUs (AMD EPYC).", "a search for a step's saddles with the learned potential PET-MAD (86 atoms): 1,039 s on 16 vCPUs (AMD EPYC).", "rev-vdW-DF2 search for a saddle and its ends in our DFT code, with the learned potential PET-MAD choosing the steps (86 atoms): 584 s on 16 vCPUs (Intel Xeon).", "rev-vdW-DF2 relaxation of a slab in our DFT code (80 atoms): 67 s on 16 vCPUs (Intel Xeon).", "rev-vdW-DF2 single point on a slab in our DFT code, with a search for lower electronic states, 3 runs (80 to 86 atoms): 26 to 1,055 s each on 16 vCPUs (AMD EPYC, Intel Xeon).", "r²SCAN+rVV10 single point on a slab in our DFT code, with a search for lower electronic states, 2 runs (80 to 86 atoms): 309 to 1,289 s each on 16 vCPUs (Intel Xeon).", "optB88-vdW single point on a slab in our DFT code, with a search for lower electronic states, 2 runs (80 to 86 atoms): 97 to 98 s each on 16 vCPUs (Intel Xeon).", "RPBE single point on a slab in our DFT code, with a search for lower electronic states, 2 runs (80 to 86 atoms): 41 to 91 s each on 16 vCPUs (Intel Xeon).", "searches for saddles and their ends with a learned potential, and not DFT (86 atoms): 13 s on one shared H100.", "rev-vdW-DF2 force constants of an adsorbate by finite differences in our DFT code (86 atoms): 813 s on 16 vCPUs (Intel Xeon)."]}